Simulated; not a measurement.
{"formula": "Nb5Ga3", "space_group": "I4/mcm", "property": "relaxed structure and ground state", "method": {"name": "revPBE+D3", "program": "dft", "in_general": "The crystal is relaxed with density functional theory in a plane-wave PAW code, using revPBE+D3, with spin. That is revPBE, a GGA functional, with the D3(BJ) correction for dispersion forces. DFT starts from a learned potential's guess (PET-MAD or PET-OMat) where that lies near the starting structure, and from the starting structure too where the guess goes far. A few collinear magnetic orders are tried wherever a moment survives, and the relaxation keeps the starting symmetry unless such an order lowers it. All this is at 0 K, for perfectly ordered crystals, without zero-point energy, spin–orbit coupling or a Hubbard U."}, "structure": {"cell": {"a": 10.185, "c": 4.982}, "sites": [["Nb", "4b", 0, 0.5, 0.25], ["Nb", "16k", 0.0763, 0.2213, 0], ["Ga", "4a", 0, 0, 0.25], ["Ga", "8h", 0.1657, 0.6657, 0]], "relaxed_in": "revPBE+D3", "starting_structure": "a calculated one from the Alexandria database", "before_relaxation": {"space_group": "I4/mcm", "cell": {"a": 10.311, "c": 5.068}, "sites": [["Nb", "4b", 0, 0.5, 0.25], ["Nb", "16k", 0.0754, 0.2207, 0], ["Ga", "4a", 0, 0, 0.25], ["Ga", "8h", 0.1652, 0.6652, 0]]}}, "values": {"volume_Å3_per_atom": 16.15, "density_g_per_cm3": 8.66, "formation_energy_eV_per_atom": -0.378, "band_gap_eV": 0.0, "magnetic_order": "none"}, "notes_on_the_results": {"notes": ["Relaxed Nb₅Ga₃: space group I4/mcm, 16 atoms in the primitive cell, 16.15 Å³ per atom, 8.66 g/cm³", "Neighbours: Nb1 has 10 Nb (2 at 2.49 and 8 at 3.20 Å) and 4 Ga at 2.69 Å. Nb2 has 6 Ga (3 at 2.69, 1 at 2.72 and 2 at 2.89 Å) and 9 Nb at 2.92 to 3.37 Å. Ga1 has 2 Ga at 2.49 Å and 8 Nb at 2.69 Å. Ga2 has 10 Nb (4 at 2.69, 2 at 2.72 and 4 at 2.89 Å).", "Formation energy: −0.378 eV per atom, from bcc Nb (space group Im-3m) and α-Ga (space group Cmce).", "Magnetism: no moments. No lower state came from starting with parallel spins.", "Band gap (revPBE+D3): none, so it is a metal. The density of states at the Fermi level, averaged over about 0.1 eV, is 0.57 per eV per atom."]}, "run_times": {"this_calculation": ["The learned potential PET-MAD, first guess at the structure, which DFT may not use (16 atoms): 9 s on 4 vCPUs (Intel Xeon).", "revPBE+D3 single point, 5 runs (16 atoms): from 9 s (45 k-points, spin-polarised) to 19 s (360 k-points) on 4 vCPUs (AMD EPYC), summing to 71 s.", "revPBE+D3 relaxation (16 atoms, 160 k-points, 6 steps): 19 s on 16 vCPUs (AMD EPYC).", "revPBE+D3 single point with band energies (16 atoms, 160 k-points, bands at 129 k-points): 12 s on 16 vCPUs (AMD EPYC).", "s-dftd3, D3 dispersion energies at several volumes (16 atoms): 1 s on 4 vCPUs (Intel Xeon).", "Together these used 14 vCPU-minutes."]}}